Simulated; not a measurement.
{"formula": "LiPbBrF2", "space_group": "Cmcm", "property": "effective masses", "method": {"name": "r²SCAN without spin–orbit coupling or phonons, as the bare bands' conductivity masses, averaged over each edge's carriers at 300 K", "program": "The DFT code and BoltzTraP2 26.3.1", "known_error": "Without spin–orbit coupling, masses in compounds of Tl, Pb, Bi, Po or At can be far off, and in our tests on two lead chalcogenides were about four times the measured ones or more."}, "notes": ["A carrier's mass is the harmonic mean over directions.", "The distance to the next band is the least at one k-point, among the states within 0.1 eV of the edge.", "Spin–orbit coupling on its heavy atoms can change the masses markedly.", "Coordinates of k are in the reciprocal axes of the conventional cell.", "The remaining notes are on the crystal's structure and ground state.", "Without spin–orbit coupling, the gap in r²SCAN of a halide of Tl or Pb is typically about 10% too narrow.", "With spin–orbit coupling a gap in r²SCAN is usually too narrow, so it needn't be nearer the real one than the gap without."], "structure": {"cell": {"a": 5.602, "b": 12.415, "c": 5.464}, "sites": [["Li", "4c", 0, 0.023, 0.25], ["Pb", "4c", 0, 0.3822, 0.25], ["Br", "4c", 0, 0.7554, 0.25], ["F", "8e", 0.2387, 0, 0]], "relaxed_in": "r²SCAN", "starting_structure": "a calculated one from the Open Quantum Materials Database"}, "values": {"electron_mass_mₑ": 0.97, "electron_masses_by_direction_mₑ": {"along c": 0.64, "along a": 1.0, "along b": 1.9}, "electron_density_of_states_mass_mₑ": 1.0, "effective_density_of_conduction_states_at_300_K_per_cm3": 2.7e+19, "conduction_bottom_at": "zone-boundary point k = (0, 1, 0)", "distance_to_the_next_conduction_band_eV": 0.38, "hole_mass_mₑ": 2.1, "hole_masses_by_direction_mₑ": {"along a": 1.3, "along c": 2.1, "along b": 6.5}, "hole_density_of_states_mass_mₑ": 4.1, "effective_density_of_valence_states_at_300_K_per_cm3": 2.1e+20, "valence_top_at": "near k = (0.56, 0, 0)", "distance_to_the_next_valence_band_eV": 0.0}, "ground_state": {"method": "r²SCAN", "program": "dft", "energy_above_hull_meV_per_atom": 57, "magnetic_order": "none"}, "run_times": {"this_property": ["r²SCAN single point with band energies, 2 runs (10 atoms, 48 k-points): 9 s (bands at 1 k-point) and 17 s (bands at 60 k-points) on 4 vCPUs (Intel Xeon).", "r²SCAN single point with band energies, 4 runs (10 atoms, 48 k-points): from 7 s (bands at 285 k-points) to 18 s (bands at 254 k-points) on 16 vCPUs, summing to 52 s.", "BoltzTraP2, band interpolation and Boltzmann transport (10 atoms, 6 bands, 559 irreducible k-points): 8 s on 4 vCPUs (AMD EPYC).", "Together these used 16 vCPU-minutes."]}}